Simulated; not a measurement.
{"formula": "Na6AgCl8", "space_group": "Fm-3m", "property": "optical response and colour of a metal", "method": {"name": "r²SCAN", "program": "dft", "known_error": "In our tests on 21 metals, its reflectance near 633 nm missed the measured one by 4 percentage points in the median, but by 19 to 28 in copper, TiN and AuAl₂, and in an earlier test by 38 in VN."}, "notes": ["The spectrum is that of independent particles, without local fields or spin–orbit coupling. The free electrons' damping isn't calculated, but taken as 0.1 eV. The transitions between bands are smeared by 0.1 eV, and their lifetimes, which would smooth peaks and dips, are left out.", "A reflectance is a flat surface's at normal incidence, and the colour is that of its mirror reflection in daylight. They and ε are means over polarisations. The film is free-standing and has that mean ε, and the sunlight is AM1.5G. The sphere is far smaller than the wavelength, and a value for a range is a mean over photon energy. The dip is the lowest clear local minimum from 390 to 750 nm, and its place is only rough.", "These are the figures of the magnetic order that is given, and can change much with that order. The plasma energy and colour can be far off if the moments are false.", "The lowest plasmon is taken as the first energy at which ε₁ rises through zero with an ε₂ under 2, or under 5 if that zero is sharp. The strongest peak of energy loss can lie far higher.", "The remaining notes are on the crystal's structure and ground state.", "Without a U, r²SCAN can turn an insulating oxide or halide with moments into a metal.", "r²SCAN can give a metal moments that are too large, or that the real one lacks, and can choose the wrong order."], "caution": "The crystal's structure or ground state is in some doubt; see the notes after the results.", "values": {"unscreened_plasma_energy_of_free_electrons_eV": 0.66, "lowest_plasmon_eV": 0.53, "interband_onset_eV": null, "width_of_clear_window_above_plasmon_eV": 0.8, "reflectance_percent": {"450 nm": 6, "550 nm": 6, "633 nm": 9, "650 nm": 9}, "permittivity_at_633_nm": {"ε1": 2.9, "ε2": 1.4}, "dip_in_reflectance": {"wavelength_nm": 520, "reflectance_percent": 3}, "interband_ε2": {"0.5 eV": 0.04, "0.75 eV": 0.0, "1 eV": 0.0, "1.25 eV": 0.24, "1.5 eV": 1.7, "2 eV": 1.5, "3 eV": 1.2, "5 eV": 0.0}, "colour_CIELAB": {"L*": 31, "a*": 15, "b*": 4, "C*": 16}, "sunlight_absorbed_by_an_opaque_piece_percent": 92, "daylight_through_a_10_nm_film_percent": 88, "absorption_of_a_small_sphere_in_water_um2_per_um3": {"400 to 700 nm": 6.6, "700 to 1350 nm": 2.7}, "mean_interband_ε2_from_800_to_2500_nm": 0.4}, "structure": {"cell": {"a": 11.166}, "sites": [["Na", "24d", 0, 0.25, 0.25], ["Ag", "4a", 0, 0, 0], ["Cl", "8c", 0.25, 0.25, 0.25], ["Cl", "24e", 0.2356, 0, 0]], "relaxed_in": "r²SCAN", "starting_structure": "a calculated one, made by putting other elements into a structure from the Materials Project or the Crystallography Open Database and relaxing it with the learned potential PET-OMat"}, "ground_state": {"method": "r²SCAN", "program": "dft", "energy_above_hull_meV_per_atom": 16, "magnetic_order": "ferromagnetic"}, "notes_on_the_results": {"notes": ["With the transitions between bands, the lowest plasmon lies at 0.53 eV, where the mean ε₁ rises through zero and ε₂, with the free electrons' part, is 0.30.", "Up to 8 eV, the mean ε₂ of the transitions between bands has local peaks of 1.9 at 1.5 eV, 1.8 at 2.1 eV and 1.3 at 3.0 eV. It is already over 1 at 0.3 eV, the lowest energy that is looked at, so no onset is given. But it falls under 1 higher up. Counting only energies below 5 eV, it stays there longest from 3.04 eV, and that stretch ends at 6.94 eV. It stays under 1 from the plasmon up to 1.33 eV, which is a clear window of 0.80 eV.", "Between 0.5 and 5 eV, a small sphere of it in water absorbs with its most prominent peak at 3.00 eV, where its cross-section for each volume is 12 μm² per μm³ and ε is 2.0 + 1.2i. The sphere's plasmon needs ε₁ near −3.5 and a small ε₂.", "The remaining notes are on the crystal's structure and ground state.", "The Ag ions lie on a symmetry axis and, by a rough count from the net moment, may have their d level partly filled. Uniform strains that split it led to no clearly lower state, but no run started from a Jahn–Teller distortion that alternates from ion to ion. So r²SCAN could have missed a gap that needs such a distortion, or an order of the orbitals or charges.", "The ground state's Fermi level lies about 0.1 eV below a gap of about 4.4 eV, with 1 hole between them for every 15 atoms."]}, "run_times": {"this_property": ["r²SCAN single point with independent-particle optics (15 atoms, 8×8×8 k-mesh, 163 bands, k·p interpolation between the k-points, spin-polarised): 66 s on 16 vCPUs (Intel Xeon)."]}}